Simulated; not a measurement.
{"material": "amorphous Be₀.₇Y₀.₃O₁.₁₅ on monolayer MoS₂", "family": "amorphous insulators on monolayer channels", "design": {"channel": "MoS2", "host": "Be", "guest": "Y", "share": 0.3, "nitrogen": 0}, "what": "one cell of amorphous Be₀.₇Y₀.₃O₁.₁₅", "formula": "Be42Y18O69", "method": "Quenched from the melt with the learned potential PET-MAD, which also gave the vibrations, and relaxed with its cell in r²SCAN (our DFT code). The gap with vibrations is from one snapshot, so its difference from the gap at rest is noisy. A gap is at Γ. It passes over one filled level for every 20 anions, and up to as many empty ones that are spread over fewer than ten atoms. The optical permittivity is from r²SCAN in VASP.", "check_against_measurements": {"summary": "This method failed its check, against 20 barriers for holes by photoemission on MoS₂ and WS₂ of one or more layers. A change of insulator was 1.31 eV off (root mean square), where 0.5 was allowed and predicting no change gives 1.28. The values were 1.0 eV off, and the worst, one each of TiO₂ and ZnO, 2.5 eV. Three changes of channel on silica were 0.95 eV off, against 0.57. Six conduction edges by internal photoemission were from 0.4 eV too low to 1.4 eV too high. These figures are from before hydrogen was tethered to the anions in the melt. The channel's gap, which the barrier for electrons subtracts, is unchecked, as are the density, the permittivity and the bonds.", "properties": {}}, "caveats": ["By our own rule, a cell is partly crystallised if its cations' strongest Bragg peak is over half a perfect crystal's. Glassy ones have 0.15 to 0.4 of it, and some lie between.", "The hybrid's gaps of these glasses can miss those of real films by about 2 eV either way. Silica's is 9.9 eV against a measured 8.9 (Afanas'ev and Stesmans, 2000)."], "quench_ps": 15.3, "partly_crystallised": false, "density_g_cm3": 3.601, "optical_permittivity_zz": 3.125, "gap_ev": {"r2scan": 4.457, "hse06": 5.58, "dielectric_dependent_pbe0": 6.987, "dielectric_dependent_pbe0_with_vibrations": 6.6}, "cations": {"Be": {"anions_around": 3.452, "median_bond_angstrom": 1.597}, "Y": {"anions_around": 6.889, "median_bond_angstrom": 2.318}}, "largest_force_left_ev_angstrom": 0.036, "structure_from_learned_potential": {"lattice_angstrom": [[11.254, 0.0, 0.0], [0.0, 11.254, 0.0], [0.0, 0.0, 11.254]], "sites_fractional": [["O", 0.2615, 0.7128, 0.1154], ["O", 0.8333, 0.4179, 0.4915], ["Be", 0.5629, 0.9307, 0.4026], ["O", 0.7217, 0.3775, 0.2951], ["O", 0.9445, 0.9839, 0.0262], ["Be", 0.0065, 0.4668, 0.1454], ["O", 0.9199, 0.2522, 0.3273], ["Y", 0.1565, 0.905, 0.3376], ["O", 0.9762, 0.2036, 0.0436], ["Be", 0.7066, 0.2071, 0.6024], ["O", 0.6459, 0.6705, 0.0214], ["Be", 0.0407, 0.009, 0.7203], ["O", 0.323, 0.921, 0.8345], ["Be", 0.2307, 0.3337, 0.2423], ["O", 0.9576, 0.8991, 0.7324], ["Be", 0.0404, 0.0811, 0.0351], ["O", 0.7454, 0.1256, 0.0201], ["Be", 0.512, 0.3314, 0.5807], ["Be", 0.1536, 0.1392, 0.4242], ["O", 0.5337, 0.6752, 0.6455], ["Be", 0.5796, 0.1813, 0.4658], ["Be", 0.1149, 0.2365, 0.7001], ["Be", 0.8568, 0.8908, 0.8244], ["Be", 0.1681, 0.8607, 0.5972], ["O", 0.8259, 0.0678, 0.2349], ["O", 0.9078, 0.6145, 0.3554], ["Be", 0.9184, 0.7293, 0.2494], ["O", 0.1538, 0.3425, 0.9553], ["O", 0.1733, 0.0692, 0.0264], ["Be", 0.8182, 0.015, 0.0844], ["Be", 0.689, 0.085, 0.2831], ["O", 0.6726, 0.6438, 0.3067], ["O", 0.0555, 0.7685, 0.2386], ["O", 0.6414, 0.9589, 0.2988], ["O", 0.319, 0.9213, 0.2056], ["O", 0.4844, 0.7362, 0.2028], ["Y", 0.8971, 0.7795, 0.581], ["O", 0.1118, 0.3838, 0.7], ["Be", 0.6777, 0.9471, 0.7227], ["Be", 0.114, 0.7217, 0.1173], ["Be", 0.9715, 0.8558, 0.9896], ["Y", 0.8311, 0.4436, 0.7006], ["O", 0.502, 0.0564, 0.4316], ["Y", 0.6502, 0.4972, 0.4501], ["Y", 0.8661, 0.179, 0.8545], ["Be", 0.3775, 0.051, 0.4877], ["Be", 0.0465, 0.3203, 0.3192], ["O", 0.5293, 0.5489, 0.8404], ["O", 0.5351, 0.3152, 0.432], ["O", 0.4036, 0.4495, 0.0174], ["O", 0.5119, 0.4166, 0.2192], ["O", 0.878, 0.4449, 0.1011], ["O", 0.0239, 0.1388, 0.7569], ["Y", 0.1392, 0.5935, 0.7012], ["Be", 0.6351, 0.7565, 0.5626], ["Y", 0.2147, 0.3725, 0.5084], ["O", 0.0849, 0.8088, 0.5072], ["O", 0.7616, 0.9874, 0.8239], ["O", 0.3297, 0.2697, 0.1583], ["O", 0.2925, 0.8107, 0.637], ["Y", 0.3013, 0.2045, 0.9534], ["O", 0.4369, 0.0799, 0.0356], ["Y", 0.9223, 0.5979, 0.9509], ["O", 0.7604, 0.5535, 0.8511], ["Be", 0.4598, 0.4359, 0.8929], ["Be", 0.2956, 0.9398, 0.7058], ["Y", 0.8127, 0.2553, 0.1518], ["O", 0.8309, 0.8162, 0.324], ["Be", 0.0742, 0.296, 0.0545], ["Y", 0.2701, 0.8984, 0.0143], ["O", 0.7396, 0.6704, 0.5135], ["Be", 0.7721, 0.7727, 0.0443], ["O", 0.3779, 0.3469, 0.6092], ["O", 0.0863, 0.79, 0.9984], ["O", 0.5418, 0.8009, 0.4428], ["O", 0.1733, 0.2582, 0.3477], ["O", 0.4298, 0.3157, 0.8394], ["O", 0.8502, 0.6876, 0.1262], ["O", 0.2225, 0.5702, 0.5251], ["Y", 0.7153, 0.541, 0.1615], ["O", 0.252, 0.199, 0.7567], ["Be", 0.0668, 0.3972, 0.8461], ["Be", 0.2373, 0.1107, 0.6455], ["Be", 0.7819, 0.6944, 0.3782], ["Be", 0.3533, 0.2935, 0.7306], ["O", 0.0438, 0.0587, 0.3706], ["O", 0.7794, 0.2527, 0.7016], ["O", 0.7341, 0.8968, 0.099], ["O", 0.5515, 0.9893, 0.7574], ["Be", 0.5875, 0.3163, 0.2943], ["Be", 0.4976, 0.08, 0.6727], ["O", 0.0861, 0.3577, 0.1797], ["Be", 0.6456, 0.5952, 0.9016], ["O", 0.0829, 0.5384, 0.876], ["O", 0.5649, 0.1888, 0.6144], ["Be", 0.9316, 0.1115, 0.3229], ["O", 0.0481, 0.4402, 0.3979], ["O", 0.2914, 0.634, 0.8277], ["O", 0.9279, 0.3699, 0.8523], ["Be", 0.5441, 0.6991, 0.3234], ["Be", 0.5341, 0.7454, 0.0761], ["O", 0.2845, 0.4584, 0.2944], ["Be", 0.5564, 0.5491, 0.7026], ["O", 0.1643, 0.983, 0.6631], ["O", 0.476, 0.5765, 0.3868], ["Y", 0.4284, 0.7595, 0.8018], ["O", 0.7098, 0.8573, 0.629], ["Y", 0.238, 0.5511, 0.9946], ["Y", 0.4116, 0.0938, 0.23], ["Y", 0.5933, 0.9997, 0.9583], ["Be", 0.7489, 0.8936, 0.245], ["Y", 0.1421, 0.6073, 0.3349], ["Y", 0.3774, 0.6908, 0.5078], ["O", 0.8592, 0.7931, 0.9254], ["Be", 0.4196, 0.4855, 0.3034], ["O", 0.0768, 0.5781, 0.1215], ["O", 0.4848, 0.8277, 0.98], ["Be", 0.8073, 0.3007, 0.4076], ["Be", 0.4173, 0.3755, 0.1292], ["O", 0.156, 0.1898, 0.5621], ["O", 0.9497, 0.6173, 0.67], ["O", 0.3684, 0.0485, 0.6249], ["Be", 0.9256, 0.4945, 0.422], ["O", 0.6055, 0.1859, 0.24], ["O", 0.2847, 0.7454, 0.3486], ["O", 0.6016, 0.4424, 0.6309], ["O", 0.7275, 0.1913, 0.4637], ["O", 0.2742, 0.0569, 0.4041], ["Be", 0.346, 0.7739, 0.2192]]}, "structure_after_r2scan": {"lattice_angstrom": [[11.253, -0.311, -0.014], [-0.311, 11.175, 0.104], [-0.014, 0.104, 11.314]], "sites_fractional": [["O", 0.2586, 0.7183, 0.1165], ["O", 0.8336, 0.4174, 0.4962], ["Be", 0.5624, 0.9302, 0.4005], ["O", 0.7268, 0.3784, 0.2968], ["O", 0.9427, 0.981, 0.0288], ["Be", 0.0061, 0.4638, 0.144], ["O", 0.918, 0.2509, 0.3317], ["Y", 0.154, 0.9081, 0.3354], ["O", 0.9781, 0.2012, 0.0451], ["Be", 0.7044, 0.2048, 0.6073], ["O", 0.6438, 0.668, 0.0266], ["Be", 0.0399, 0.0059, 0.7248], ["O", 0.3257, 0.9142, 0.8343], ["Be", 0.2306, 0.3351, 0.2413], ["O", 0.9512, 0.8972, 0.7338], ["Be", 0.0412, 0.0807, 0.036], ["O", 0.7465, 0.1233, 0.0208], ["Be", 0.5114, 0.3283, 0.5793], ["Be", 0.1538, 0.1416, 0.4239], ["O", 0.5316, 0.6757, 0.6436], ["Be", 0.5815, 0.1782, 0.4684], ["Be", 0.1195, 0.2317, 0.707], ["Be", 0.8498, 0.8889, 0.8239], ["Be", 0.1634, 0.8607, 0.5959], ["O", 0.8247, 0.0651, 0.2342], ["O", 0.8953, 0.6117, 0.3485], ["Be", 0.9186, 0.7299, 0.2477], ["O", 0.1573, 0.3458, 0.9558], ["O", 0.1737, 0.07, 0.0247], ["Be", 0.8174, 0.0121, 0.0827], ["Be", 0.6872, 0.0815, 0.2746], ["O", 0.6686, 0.6447, 0.3036], ["O", 0.0582, 0.7667, 0.2359], ["O", 0.638, 0.9551, 0.2938], ["O", 0.3212, 0.9258, 0.2052], ["O", 0.4812, 0.7363, 0.2046], ["Y", 0.8961, 0.7786, 0.584], ["O", 0.1201, 0.3806, 0.7042], ["Be", 0.6771, 0.9445, 0.7213], ["Be", 0.1121, 0.7231, 0.1136], ["Be", 0.967, 0.855, 0.9891], ["Y", 0.8257, 0.4438, 0.7066], ["O", 0.5024, 0.052, 0.4317], ["Y", 0.6521, 0.4964, 0.4489], ["Y", 0.8685, 0.1771, 0.8567], ["Be", 0.3764, 0.0525, 0.4857], ["Be", 0.0452, 0.3237, 0.3208], ["O", 0.5326, 0.5555, 0.8389], ["O", 0.5388, 0.3096, 0.4308], ["O", 0.4042, 0.4487, 0.0179], ["O", 0.5164, 0.4188, 0.2219], ["O", 0.8782, 0.443, 0.0992], ["O", 0.025, 0.1345, 0.7624], ["Y", 0.1453, 0.6025, 0.7017], ["Be", 0.6348, 0.7568, 0.5607], ["Y", 0.2067, 0.3744, 0.5175], ["O", 0.0788, 0.8152, 0.5041], ["O", 0.7585, 0.9851, 0.8253], ["O", 0.3269, 0.2681, 0.1617], ["O", 0.2807, 0.8033, 0.6382], ["Y", 0.3048, 0.2135, 0.9561], ["O", 0.436, 0.0826, 0.0311], ["Y", 0.9288, 0.601, 0.9496], ["O", 0.7601, 0.5453, 0.8647], ["Be", 0.4582, 0.4442, 0.8927], ["Be", 0.2914, 0.9326, 0.7081], ["Y", 0.8152, 0.2557, 0.1525], ["O", 0.8341, 0.8192, 0.3188], ["Be", 0.0772, 0.2968, 0.0552], ["Y", 0.2722, 0.9043, 0.0135], ["O", 0.738, 0.6728, 0.5114], ["Be", 0.769, 0.7699, 0.0437], ["O", 0.3774, 0.3435, 0.6031], ["O", 0.0809, 0.7904, 0.9951], ["O", 0.5459, 0.7995, 0.443], ["O", 0.1713, 0.2676, 0.3532], ["O", 0.429, 0.3258, 0.8346], ["O", 0.8543, 0.6904, 0.1229], ["O", 0.2207, 0.5708, 0.5231], ["Y", 0.7224, 0.5403, 0.1646], ["O", 0.2548, 0.194, 0.7582], ["Be", 0.07, 0.3994, 0.8452], ["Be", 0.2371, 0.1071, 0.6471], ["Be", 0.7797, 0.6975, 0.3749], ["Be", 0.354, 0.2946, 0.7276], ["O", 0.0438, 0.0596, 0.3658], ["O", 0.7752, 0.2497, 0.7082], ["O", 0.7307, 0.8926, 0.0985], ["O", 0.5492, 0.9791, 0.7516], ["Be", 0.5924, 0.3164, 0.2942], ["Be", 0.4947, 0.0728, 0.6712], ["O", 0.0853, 0.3577, 0.1793], ["Be", 0.6474, 0.5938, 0.9081], ["O", 0.0877, 0.5409, 0.8747], ["O", 0.5618, 0.1873, 0.6164], ["Be", 0.9309, 0.1106, 0.3228], ["O", 0.0455, 0.4462, 0.3927], ["O", 0.2998, 0.6298, 0.8293], ["O", 0.9309, 0.3694, 0.8505], ["Be", 0.5432, 0.6978, 0.3237], ["Be", 0.5361, 0.7437, 0.0796], ["O", 0.2904, 0.4673, 0.2704], ["Be", 0.5553, 0.55, 0.7011], ["O", 0.1619, 0.9772, 0.6699], ["O", 0.4735, 0.5748, 0.393], ["Y", 0.4373, 0.7624, 0.8026], ["O", 0.7117, 0.857, 0.6301], ["Y", 0.24, 0.5509, 0.9975], ["Y", 0.4136, 0.0987, 0.228], ["Y", 0.5923, 0.0011, 0.957], ["Be", 0.7494, 0.8952, 0.2436], ["Y", 0.1531, 0.6061, 0.3215], ["Y", 0.3783, 0.6941, 0.5085], ["O", 0.8532, 0.7916, 0.9243], ["Be", 0.4243, 0.4905, 0.2992], ["O", 0.0759, 0.5785, 0.1172], ["O", 0.489, 0.8257, 0.9816], ["Be", 0.808, 0.2994, 0.4126], ["Be", 0.4144, 0.3815, 0.1352], ["O", 0.1553, 0.1838, 0.5648], ["O", 0.9512, 0.6179, 0.6766], ["O", 0.3651, 0.044, 0.6226], ["Be", 0.9232, 0.4964, 0.4189], ["O", 0.6107, 0.1865, 0.2365], ["O", 0.2866, 0.7527, 0.3508], ["O", 0.602, 0.4439, 0.6316], ["O", 0.7267, 0.1894, 0.4713], ["O", 0.2746, 0.0649, 0.4011], ["Be", 0.347, 0.7806, 0.2199]]}, "run_times": ["r²SCAN and HSE06 on the channel in our DFT code, 2 runs (3 to 12 atoms): 8 to 30 s each on 16 vCPUs (AMD EPYC, Intel Xeon).", "melt, quench and vibrations of the glass with PET-MAD, 6 runs (129 atoms): 2,192 to 3,341 s each on 4 vCPUs (AMD EPYC).", "r²SCAN relaxation of the glass in our DFT code, 6 runs (129 atoms): 73 to 225 s each on 16 vCPUs (AMD EPYC, Intel Xeon).", "levels of the glass in our DFT code, once with HSE06 and twice with dielectric-dependent PBE0, 6 runs (129 atoms): 179 to 435 s each on 16 vCPUs (AMD EPYC, Intel Xeon).", "melt and quench of the film with PET-MAD, 16 runs (154 atoms): 1,978 to 3,199 s each on 4 vCPUs (AMD EPYC).", "relaxation of the sheet on the film with PET-MAD and D3, 16 runs (190 atoms): 588 to 1,323 s each on 4 vCPUs (AMD EPYC).", "r²SCAN+rVV10 relaxation of the stack in our DFT code, 16 runs (190 atoms): 67 to 285 s each on 16 vCPUs (AMD EPYC)."]}